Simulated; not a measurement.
{"formula": "Rb4(O2)3", "space_group": "Fdd2", "property": "band gap", "method": {"name": "HSE06, without phonons or spin–orbit coupling", "program": "dft", "known_error": "In our tests HSE06 and r²SCAN disagreed on which magnets are half-metals, as on Co₂MnSi and Co₂FeSi, and we have no test of one spin's gap against measurement."}, "notes": ["HSE06 exaggerates a metal's splitting of the spins, and can make a half-metal of one that really has no such gap, or no moments.", "The calculation keeps the crystal's symmetry, so it could miss a gap that needs orbitals or charges to order, or atoms to pair.", "The remaining notes are on the crystal's structure and ground state.", "r²SCAN can give a metal moments that are too large, or that the real one lacks, and can choose the wrong order."], "caution": "The crystal's structure or ground state is in some doubt; see the notes after the results.", "structure": {"cell": {"a": 11.68, "b": 14.328, "c": 9.551}, "sites": [["Rb", "16b", 0.046, 0.1298, 0], ["Rb", "16b", 0.104, 0.3998, 0.8867], ["O", "8a", 0, 0, 0.6168], ["O", "8a", 0, 0, 0.7626], ["O", "16b", 0.0285, 0.2434, 0.2609], ["O", "16b", 0.0927, 0.2167, 0.3749]], "relaxed_in": "r²SCAN", "starting_structure": "a calculated one from the Materials Project"}, "values": {"band_gap_eV": 0.0, "gap_of_one_spin_eV": 4.83, "sizes_of_the_largest_moments_within_atomic_spheres_μB": {"O": 0.27}}, "ground_state": {"method": "r²SCAN", "program": "dft", "energy_above_hull_meV_per_atom": 0, "band_gap_eV": 0.0, "magnetic_order": "ferromagnetic", "kind_of_order_is_decided_in_this_method": false}, "notes_on_the_results": {"notes": ["It is a half-metal in HSE06: the majority spin has a gap of 4.83 eV, with the Fermi level about 1.5 eV above the gap's lower edge.", "In r²SCAN it is a half-metal too.", "The remaining notes are on the crystal's structure and ground state.", "The crystal's relaxation began in space group I-42d with 20 atoms in the primitive cell, and didn't keep that symmetry.", "The magnetic order is undecided, since an order that lay near or below parallel spins in rougher runs has no final run on this structure.", "The crystal's O₂ or O₃ groups have unpaired electrons, which r²SCAN spreads into a band. The superoxides of K, Rb and Cs are really insulators (Kováčik et al., 2012, arXiv:1206.1423), and this crystal may well be one too."]}, "run_times": {"this_property": ["HSE06 single point with band energies (20 atoms, 45 k-points, bands at 9 k-points, spin-polarised): 2.3 min on 16 vCPUs (AMD EPYC)."]}}